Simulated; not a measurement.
{"formula": "MgCd3(CO3)4", "space_group": "R-3", "property": "refractive index and optical absorption", "method": {"name": "r²SCAN by independent particles, moved to HSE06's gap, without excitons, local fields, phonons or spin–orbit coupling", "program": "dft", "known_error": "In our tests on 54 crystals with direct gaps over 1.2 eV, it missed the refractive index measured below the gap by 3% on average, while Abbe numbers were about a quarter too high, and absorption near the edge was often only half the measured."}, "notes": ["Local fields, which are strong in a molecule or a molecular ion, would lower the index most along its bonds, and can halve the birefringence, though they hardly changed a carbonate's.", "Coordinates of k are in the reciprocal axes of the conventional cell.", "The remaining notes are on the crystal's structure and ground state.", "The gap in r²SCAN is typically 20 to 30% too narrow, by our tests."], "values": {"refractive_index_at_long_wavelengths": 1.72, "electronic_permittivity": 2.97, "refractive_index_at_589_nm": 1.74, "refractive_index_at_589_nm_by_polarisation": {"across c": 1.81, "along c": 1.61}, "birefringence_at_long_wavelengths": 0.19, "birefringence_at_589_nm": 0.201, "abbe_number": 56, "onset_of_direct_absorption_at_1_per_μm_eV": 6.2, "onset_above_band_gap_eV": 1.17, "onset_of_direct_absorption_at_10_per_μm_eV": 6.77, "direct_absorption_at_589_nm_per_μm": 0, "efficiency_of_an_ideal_solar_cell_0.5_μm_thick_by_direct_absorption_percent": 0.0}, "structure": {"cell": {"a": 4.859, "c": 31.943}, "sites": [["Mg", "3a", 0, 0, 0], ["Cd", "3b", 0, 0, 0.5], ["Cd", "6c", 0, 0, 0.2545], ["C", "6c", 0, 0, 0.1233], ["C", "6c", 0, 0, 0.3709], ["O", "18f", 0.0045, 0.2666, 0.8767], ["O", "18f", 0.0331, 0.7534, 0.6289]], "relaxed_in": "r²SCAN", "starting_structure": "a calculated one from the Materials Project"}, "ground_state": {"method": "r²SCAN", "program": "dft", "energy_above_hull_meV_per_atom": 2, "magnetic_order": "none"}, "notes_on_the_results": {"notes": ["Every transition is moved up by 1.23 eV, which makes the least direct gap 5.96 eV, as in HSE06. The band gap in HSE06 is 5.02 eV, and without phonons nothing is absorbed between the two. The calculated cell is nearly 2 copies of a smaller one, whose bands it folds together, so the least direct gap here may be an indirect gap of that smaller cell.", "The transition across r²SCAN's least direct gap, at a point near k = (0.04, 0.01, 0) in this cell's folded zone, is forbidden or nearly so: its Kane energy 2|p|²/m is under 0.01 eV. The first transition at that point whose mean Kane energy is 1 eV or more lies 0.27 eV higher.", "Some polarisation reaches 1 per μm at 6.18 eV, and at 6.40 eV all of them do, a spread of 0.21 eV. By axis, it is first reached at 6.18 eV across c and 6.40 eV along c.", "Up to 13 eV, the mean ε₂, smoothed by 0.1 eV, has a peak of 3.5 at 9.2 eV.", "The onsets share the error of HSE06's gap. In our tests on crystals other than halides to which it gave 4 to 6 eV, HSE06 missed 14 measured band gaps by 0.4 eV on average, nearly always too narrow, and 28 edges of absorption by as much, either way."]}, "run_times": {"this_property": ["HSE06 single point with band energies (20 atoms, 32 k-points, bands at 1 k-point): 11 s on 16 vCPUs (AMD EPYC).", "r²SCAN single point with independent-particle optics (20 atoms, 98 k-points, 131 bands, k·p interpolation between the k-points): 89 s on 4 vCPUs (Intel Xeon).", "r²SCAN single point with independent-particle optics (20 atoms, 98 k-points, 1 k-point for the optics, 35 empty bands): 10 s on 4 vCPUs (AMD EPYC).", "Together these used 9.5 vCPU-minutes."]}}